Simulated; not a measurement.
{"formula": "C6H6ClN3", "space_group": "P2_1/c", "property": "band gap", "method": {"name": "HSE06, without phonons or spin–orbit coupling, but for the values that name the coupling", "program": "dft", "known_error": ""}, "notes": ["Coordinates of k are in the reciprocal axes of the conventional cell."], "values": {"band_gap_eV": 3.85, "gap_type": "indirect", "valence_top_at": "zone-boundary point k = (0.5, 0, 0)", "conduction_bottom_at": "Γ", "least_direct_gap_eV": 4.01, "least_direct_gap_at": "Γ", "band_gap_with_spin_orbit_eV": 3.85}, "structure": {"cell": {"a": 3.891, "b": 11.71, "c": 14.81, "beta": 95.76}, "sites": [["C", "4e", 0.0659, 0.1891, 0.0175], ["C", "4e", 0.0937, 0.1415, 0.6105], ["C", "4e", 0.0849, 0.6313, 0.4169], ["C", "4e", 0.1563, 0.1941, 0.5306], ["C", "4e", 0.1531, 0.6885, 0.3364], ["C", "4e", 0.2969, 0.1315, 0.4614], ["H", "4e", 0.1157, 0.1483, 0.9545], ["H", "4e", 0.1184, 0.6581, 0.7681], ["H", "4e", 0.16, 0.0536, 0.6262], ["H", "4e", 0.1595, 0.5426, 0.424], ["H", "4e", 0.3648, 0.6858, 0.2164], ["H", "4e", 0.3946, 0.5575, 0.2794], ["N", "4e", 0.0557, 0.7001, 0.8264], ["N", "4e", 0.3066, 0.6397, 0.2708], ["N", "4e", 0.4052, 0.0805, 0.4035], ["Cl", "4e", 0.4365, 0.6106, 0.6707]], "relaxed_in": "r²SCAN+rVV10", "starting_structure": "a measured one from the Crystallography Open Database"}, "ground_state": {"method": "r²SCAN+rVV10", "program": "dft", "energy_above_hull_meV_per_atom": 217, "band_gap_eV": 3.04, "magnetic_order": "none"}, "notes_on_the_results": {"notes": ["Spin–orbit coupling doesn't change the gap in r²SCAN on this structure, and so is taken not to change HSE06's.", "The remaining notes are on the crystal's structure and ground state.", "Its volume ends 6% smaller than in the measured structure from which it began. The calculation leaves out thermal and zero-point expansion."]}, "run_times": {"this_property": ["HSE06 single point with band energies (64 atoms, 10 k-points, bands at 6 k-points): 33 s on 32 vCPUs (Intel Xeon).", "r²SCAN single point, 2 runs (64 atoms): 11 s (20 k-points) and 36 s (64 k-points) on 16 vCPUs (Intel Xeon).", "r²SCAN single point with band energies, 3 runs (64 atoms, 20 k-points): from 11 s (bands at 10 k-points) to 32 s (bands at 68 k-points) on 16 vCPUs, summing to 55 s.", "r²SCAN+SOC single point with band energies (64 atoms, 20 k-points, with a search for the band edges over many further k-points): 22 s on 16 vCPUs (AMD EPYC).", "Together these used 51 vCPU-minutes.", "Of these, the runs added for a study of the band edges with spin–orbit coupling (methods run: r²SCAN, r²SCAN+SOC) used 33 vCPU-minutes.", "A calculation may also rest on runs that weren't added for it."]}}